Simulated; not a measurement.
{"formula": "Ag(C8H6ON4S)(PF6)", "space_group": "Cm", "property": "infrared spectrum", "method": {"name": "r²SCAN+rVV10, from the harmonic vibrations at Γ and the Born charges, with the response to a field in r²SCAN", "program": "dft", "known_error": "In our tests of r²SCAN on 200 measured infrared and Raman lines of 41 crystals, half of the frequencies were within 1.6% and nine in ten within 7%, soft ones worst, but no intensity was compared with a measurement."}, "notes": ["By symmetry, the optical modes are 44A′ + 37A″, seen in both Raman and infrared spectra.", "Only a few kinds of bond are examined in naming a mode's motion, so it may also stretch others.", "The lines are at their harmonic, transverse frequencies, and a negative one is imaginary. Stability away from Γ wasn't calculated. Intensities are areas, averaged over directions and for a mole of the formula as it's written. A relative one has the largest as 100. Brackets give the direction of the field that is absorbed. Only the main shares of the kinetic energy are given.", "Harmonic stretches of bonds to H lie several per cent above the real ones.", "The remaining notes are on the crystal's structure and ground state.", "r²SCAN+rVV10 puts Cu's and Ag's filled d levels too high, so such a compound's gap is typically 0.6 to 1.1 eV too narrow, and can close."], "caution": "Some of these results are doubtful; see the notes after them.", "structure": {"cell": {"a": 10.909, "b": 10.077, "c": 5.78, "beta": 112.08}, "sites": [["Ag", "2a", 0.0039, 0, 0.0064], ["C", "4b", 0.1437, 0.289, 0.1065], ["C", "4b", 0.1743, 0.177, 0.7881], ["C", "4b", 0.251, 0.368, 0.1247], ["C", "4b", 0.2838, 0.2548, 0.8152], ["P", "2a", 0.4256, 0, 0.4428], ["O", "2a", 0.9599, 0, 0.418], ["N", "4b", 0.1065, 0.1915, 0.9366], ["N", "4b", 0.3223, 0.3498, 0.9866], ["H", "4b", 0.0879, 0.3028, 0.2255], ["H", "4b", 0.1406, 0.1018, 0.645], ["H", "4b", 0.3422, 0.2385, 0.7019], ["S", "2a", 0.814, 0, 0.3579], ["F", "2a", 0.2691, 0, 0.3987], ["F", "2a", 0.3885, 0, 0.1462], ["F", "2a", 0.4623, 0, 0.7394], ["F", "2a", 0.5818, 0, 0.4892], ["F", "4b", 0.4262, 0.161, 0.4415]], "relaxed_in": "r²SCAN+rVV10", "starting_structure": "a measured one from the Crystallography Open Database"}, "values": {"infrared_active_lines": 81, "strongest_line_cm-1": 795, "its_intensity_km_per_mol": 733, "total_intensity_km_per_mol": 4107, "highest_polar_longitudinal_frequency_cm-1": 3244, "lines": [{"frequency_cm-1": -9, "symmetry": "A″ (∥ b)", "relative_intensity": 0, "raman_active": true, "kinetic_energy": "F 52%, C 18%"}, {"frequency_cm-1": 40, "symmetry": "A′ (⊥ b)", "relative_intensity": 0, "raman_active": true, "kinetic_energy": "F 94%", "motion": "turns PF₆ groups"}, {"frequency_cm-1": 52, "symmetry": "A″ (∥ b)", "relative_intensity": 0, "raman_active": true, "kinetic_energy": "F 60%"}, {"frequency_cm-1": 61, "symmetry": "A′ (⊥ b)", "relative_intensity": 2, "raman_active": true, "kinetic_energy": "Ag 47%, F 39%"}, {"frequency_cm-1": 65, "symmetry": "A″ (∥ b)", "relative_intensity": 0, "raman_active": true, "kinetic_energy": "F 91%", "motion": "turns PF₆ groups"}, {"frequency_cm-1": 70, "symmetry": "A′ (⊥ b)", "relative_intensity": 5, "raman_active": true, "kinetic_energy": "F 46%, Ag 32%", "motion": "shifts PF₆ groups"}, {"frequency_cm-1": 80, "symmetry": "A″ (∥ b)", "relative_intensity": 1, "raman_active": true, "kinetic_energy": "C 29%, Ag 22%, N 17%", "motion": "turns C₈H₆ON₄S groups"}, {"frequency_cm-1": 85, "symmetry": "A′ (⊥ b)", "relative_intensity": 0, "raman_active": true, "kinetic_energy": "C 23%, Ag 21%, F 18%"}, {"frequency_cm-1": 95, "symmetry": "A″ (∥ b)", "relative_intensity": 0, "raman_active": true, "kinetic_energy": "N 46%, C 32%", "motion": "bends C₈H₆ON₄S groups"}, {"frequency_cm-1": 108, "symmetry": "A″ (∥ b)", "relative_intensity": 0, "raman_active": true, "kinetic_energy": "C 39%, N 24%, F 20%"}, {"frequency_cm-1": 115, "symmetry": "A′ (⊥ b)", "relative_intensity": 0, "raman_active": true, "kinetic_energy": "C 39%, Ag 19%, N 18%"}, {"frequency_cm-1": 132, "symmetry": "A′ (⊥ b)", "relative_intensity": 0, "raman_active": true, "kinetic_energy": "S 23%, O 22%, Ag 18%"}, {"frequency_cm-1": 151, "symmetry": "A′ (⊥ b)", "relative_intensity": 0, "raman_active": true, "kinetic_energy": "N 44%, C 33%", "motion": "bends C₈H₆ON₄S groups"}, {"frequency_cm-1": 159, "symmetry": "A″ (∥ b)", "relative_intensity": 0, "raman_active": true, "kinetic_energy": "C 64%", "motion": "bends C₈H₆ON₄S groups"}, {"frequency_cm-1": 169, "symmetry": "A″ (∥ b)", "relative_intensity": 1, "raman_active": true, "kinetic_energy": "C 34%, Ag 27%, N 20%"}, {"frequency_cm-1": 169, "symmetry": "A′ (⊥ b)", "relative_intensity": 2, "raman_active": true, "kinetic_energy": "C 51%, N 18%", "motion": "bends C₈H₆ON₄S groups"}, {"frequency_cm-1": 224, "symmetry": "A′ (⊥ b)", "relative_intensity": 4, "raman_active": true, "kinetic_energy": "C 34%, O 28%, N 23%", "motion": "bends C₈H₆ON₄S groups"}, {"frequency_cm-1": 238, "symmetry": "A″ (∥ b)", "relative_intensity": 2, "raman_active": true, "kinetic_energy": "C 45%, N 26%, O 19%", "motion": "bends C₈H₆ON₄S groups"}, {"frequency_cm-1": 257, "symmetry": "A′ (⊥ b)", "relative_intensity": 0, "raman_active": true, "kinetic_energy": "C 60%, N 22%, H 16%", "motion": "bends C₈H₆ON₄S groups"}, {"frequency_cm-1": 300, "symmetry": "A″ (∥ b)", "relative_intensity": 0, "raman_active": true, "kinetic_energy": "O 31%, C 27%, N 20%", "motion": "bends C₈H₆ON₄S groups"}, {"frequency_cm-1": 303, "symmetry": "A′ (⊥ b)", "relative_intensity": 0, "raman_active": true, "kinetic_energy": "F 100%", "motion": "bends PF₆ groups"}, {"frequency_cm-1": 303, "symmetry": "A″ (∥ b)", "relative_intensity": 0, "raman_active": true, "kinetic_energy": "F 87%", "motion": "bends PF₆ groups"}, {"frequency_cm-1": 313, "symmetry": "A′ (⊥ b)", "relative_intensity": 0, "raman_active": true, "kinetic_energy": "F 99%", "motion": "bends PF₆ groups"}, {"frequency_cm-1": 354, "symmetry": "A′ (⊥ b)", "relative_intensity": 0, "raman_active": true, "kinetic_energy": "C 31%, S 26%, O 22%", "motion": "bends C₈H₆ON₄S groups"}, {"frequency_cm-1": 383, "symmetry": "A″ (∥ b)", "relative_intensity": 4, "raman_active": true, "kinetic_energy": "C 51%, H 22%, N 17%", "motion": "bends C₈H₆ON₄S groups"}, {"frequency_cm-1": 417, "symmetry": "A′ (⊥ b)", "relative_intensity": 5, "raman_active": true, "kinetic_energy": "N 51%, C 30%, H 15%", "motion": "bends C₈H₆ON₄S groups"}, {"frequency_cm-1": 422, "symmetry": "A″ (∥ b)", "relative_intensity": 22, "raman_active": true, "kinetic_energy": "N 39%, S 30%, C 24%", "motion": "bends C₈H₆ON₄S groups"}, {"frequency_cm-1": 456, "symmetry": "A″ (∥ b)", "relative_intensity": 0, "raman_active": true, "kinetic_energy": "F 99%", "motion": "bends PF₆ groups"}, {"frequency_cm-1": 465, "symmetry": "A′ (⊥ b)", "relative_intensity": 0, "raman_active": true, "kinetic_energy": "F 100%", "motion": "bends PF₆ groups"}, {"frequency_cm-1": 469, "symmetry": "A″ (∥ b)", "relative_intensity": 0, "raman_active": true, "kinetic_energy": "F 100%", "motion": "bends PF₆ groups"}, {"frequency_cm-1": 497, "symmetry": "A″ (∥ b)", "relative_intensity": 0, "raman_active": true, "kinetic_energy": "C 47%, S 22%, N 16%", "motion": "bends C₈H₆ON₄S groups"}, {"frequency_cm-1": 518, "symmetry": "A′ (⊥ b)", "relative_intensity": 7, "raman_active": true, "kinetic_energy": "S 34%, C 30%, O 16%", "motion": "bends C₈H₆ON₄S groups"}, {"frequency_cm-1": 535, "symmetry": "A′ (⊥ b)", "relative_intensity": 0, "raman_active": true, "kinetic_energy": "C 38%, S 20%, F 19%", "motion": "bends C₈H₆ON₄S groups"}, {"frequency_cm-1": 543, "symmetry": "A′ (⊥ b)", "relative_intensity": 8, "raman_active": true, "kinetic_energy": "F 73%"}, {"frequency_cm-1": 546, "symmetry": "A′ (⊥ b)", "relative_intensity": 6, "raman_active": true, "kinetic_energy": "F 87%", "motion": "stretches P–F antisymmetrically"}, {"frequency_cm-1": 547, "symmetry": "A″ (∥ b)", "relative_intensity": 8, "raman_active": true, "kinetic_energy": "F 82%, P 18%", "motion": "bends PF₆ groups"}, {"frequency_cm-1": 549, "symmetry": "A′ (⊥ b)", "relative_intensity": 9, "raman_active": true, "kinetic_energy": "F 82%, P 18%", "motion": "bends PF₆ groups"}, {"frequency_cm-1": 574, "symmetry": "A′ (⊥ b)", "relative_intensity": 0, "raman_active": true, "kinetic_energy": "F 98%", "motion": "stretches P–F antisymmetrically"}, {"frequency_cm-1": 631, "symmetry": "A″ (∥ b)", "relative_intensity": 0, "raman_active": true, "kinetic_energy": "N 65%, C 31%", "motion": "bends C₈H₆ON₄S groups"}, {"frequency_cm-1": 647, "symmetry": "A′ (⊥ b)", "relative_intensity": 0, "raman_active": true, "kinetic_energy": "N 62%, C 34%", "motion": "bends C₈H₆ON₄S groups"}, {"frequency_cm-1": 727, "symmetry": "A′ (⊥ b)", "relative_intensity": 0, "raman_active": true, "kinetic_energy": "F 99%", "motion": "stretches P–F symmetrically"}, {"frequency_cm-1": 747, "symmetry": "A″ (∥ b)", "relative_intensity": 1, "raman_active": true, "kinetic_energy": "C 64%, N 20%", "motion": "bends C₈H₆ON₄S groups"}, {"frequency_cm-1": 757, "symmetry": "A″ (∥ b)", "relative_intensity": 0, "raman_active": true, "kinetic_energy": "C 58%, N 24%, H 16%", "motion": "bends C₈H₆ON₄S groups"}, {"frequency_cm-1": 763, "symmetry": "A′ (⊥ b)", "relative_intensity": 3, "raman_active": true, "kinetic_energy": "C 71%, N 17%", "motion": "bends C₈H₆ON₄S groups"}, {"frequency_cm-1": 771, "symmetry": "A′ (⊥ b)", "relative_intensity": 13, "raman_active": true, "kinetic_energy": "C 54%, N 27%, H 15%", "motion": "bends C₈H₆ON₄S groups"}, {"frequency_cm-1": 795, "symmetry": "A′ (⊥ b)", "relative_intensity": 100, "raman_active": true, "kinetic_energy": "P 59%, F 37%", "motion": "stretches P–F antisymmetrically"}, {"frequency_cm-1": 805, "symmetry": "A″ (∥ b)", "relative_intensity": 87, "raman_active": true, "kinetic_energy": "P 61%, F 38%", "motion": "stretches P–F antisymmetrically"}, {"frequency_cm-1": 836, "symmetry": "A′ (⊥ b)", "relative_intensity": 77, "raman_active": true, "kinetic_energy": "P 58%, F 40%", "motion": "stretches P–F antisymmetrically"}, {"frequency_cm-1": 861, "symmetry": "A″ (∥ b)", "relative_intensity": 0, "raman_active": true, "kinetic_energy": "H 70%, C 27%", "motion": "bends C₈H₆ON₄S groups"}, {"frequency_cm-1": 894, "symmetry": "A′ (⊥ b)", "relative_intensity": 14, "raman_active": true, "kinetic_energy": "H 71%, C 25%", "motion": "bends C₈H₆ON₄S groups"}, {"frequency_cm-1": 961, "symmetry": "A″ (∥ b)", "relative_intensity": 0, "raman_active": true, "kinetic_energy": "H 73%, C 27%", "motion": "bends C₈H₆ON₄S groups"}, {"frequency_cm-1": 967, "symmetry": "A′ (⊥ b)", "relative_intensity": 0, "raman_active": true, "kinetic_energy": "H 76%, C 24%", "motion": "bends C₈H₆ON₄S groups"}, {"frequency_cm-1": 1006, "symmetry": "A″ (∥ b)", "relative_intensity": 0, "raman_active": true, "kinetic_energy": "H 68%, C 32%", "motion": "bends C₈H₆ON₄S groups"}, {"frequency_cm-1": 1018, "symmetry": "A′ (⊥ b)", "relative_intensity": 7, "raman_active": true, "kinetic_energy": "H 63%, C 31%", "motion": "bends C₈H₆ON₄S groups"}, {"frequency_cm-1": 1037, "symmetry": "A″ (∥ b)", "relative_intensity": 5, "raman_active": true, "kinetic_energy": "C 47%, N 42%"}, {"frequency_cm-1": 1042, "symmetry": "A′ (⊥ b)", "relative_intensity": 25, "raman_active": true, "kinetic_energy": "N 45%, C 35%, H 15%", "motion": "bends C₈H₆ON₄S groups"}, {"frequency_cm-1": 1061, "symmetry": "A′ (⊥ b)", "relative_intensity": 26, "raman_active": true, "kinetic_energy": "O 49%, S 23%, C 19%", "motion": "stretches S–O"}, {"frequency_cm-1": 1065, "symmetry": "A″ (∥ b)", "relative_intensity": 0, "raman_active": true, "kinetic_energy": "C 57%, N 29%"}, {"frequency_cm-1": 1079, "symmetry": "A′ (⊥ b)", "relative_intensity": 8, "raman_active": true, "kinetic_energy": "C 47%, H 20%, N 17%"}, {"frequency_cm-1": 1124, "symmetry": "A″ (∥ b)", "relative_intensity": 6, "raman_active": true, "kinetic_energy": "C 55%, H 36%"}, {"frequency_cm-1": 1146, "symmetry": "A′ (⊥ b)", "relative_intensity": 7, "raman_active": true, "kinetic_energy": "C 58%, H 30%"}, {"frequency_cm-1": 1175, "symmetry": "A″ (∥ b)", "relative_intensity": 3, "raman_active": true, "kinetic_energy": "H 54%, C 39%", "motion": "bends C₈H₆ON₄S groups"}, {"frequency_cm-1": 1191, "symmetry": "A′ (⊥ b)", "relative_intensity": 3, "raman_active": true, "kinetic_energy": "H 53%, C 37%", "motion": "bends C₈H₆ON₄S groups"}, {"frequency_cm-1": 1264, "symmetry": "A″ (∥ b)", "relative_intensity": 3, "raman_active": true, "kinetic_energy": "C 58%, N 41%", "motion": "stretches C–N antisymmetrically"}, {"frequency_cm-1": 1269, "symmetry": "A′ (⊥ b)", "relative_intensity": 2, "raman_active": true, "kinetic_energy": "C 58%, N 40%", "motion": "stretches C–N antisymmetrically"}, {"frequency_cm-1": 1316, "symmetry": "A″ (∥ b)", "relative_intensity": 2, "raman_active": true, "kinetic_energy": "H 69%, C 20%", "motion": "bends C₈H₆ON₄S groups"}, {"frequency_cm-1": 1323, "symmetry": "A′ (⊥ b)", "relative_intensity": 3, "raman_active": true, "kinetic_energy": "H 69%, C 19%", "motion": "bends C₈H₆ON₄S groups"}, {"frequency_cm-1": 1413, "symmetry": "A″ (∥ b)", "relative_intensity": 10, "raman_active": true, "kinetic_energy": "H 48%, C 39%"}, {"frequency_cm-1": 1424, "symmetry": "A′ (⊥ b)", "relative_intensity": 20, "raman_active": true, "kinetic_energy": "H 48%, C 39%"}, {"frequency_cm-1": 1474, "symmetry": "A″ (∥ b)", "relative_intensity": 7, "raman_active": true, "kinetic_energy": "H 44%, C 41%"}, {"frequency_cm-1": 1484, "symmetry": "A′ (⊥ b)", "relative_intensity": 4, "raman_active": true, "kinetic_energy": "H 44%, C 42%"}, {"frequency_cm-1": 1551, "symmetry": "A″ (∥ b)", "relative_intensity": 1, "raman_active": true, "kinetic_energy": "C 51%, N 42%", "motion": "stretches C–N antisymmetrically"}, {"frequency_cm-1": 1557, "symmetry": "A′ (⊥ b)", "relative_intensity": 0, "raman_active": true, "kinetic_energy": "C 52%, N 41%", "motion": "stretches C–N antisymmetrically"}, {"frequency_cm-1": 1597, "symmetry": "A″ (∥ b)", "relative_intensity": 1, "raman_active": true, "kinetic_energy": "C 78%"}, {"frequency_cm-1": 1604, "symmetry": "A′ (⊥ b)", "relative_intensity": 3, "raman_active": true, "kinetic_energy": "C 78%"}, {"frequency_cm-1": 3169, "symmetry": "A″ (∥ b)", "relative_intensity": 0, "raman_active": true, "kinetic_energy": "H 91%", "motion": "stretches C–H"}, {"frequency_cm-1": 3169, "symmetry": "A′ (⊥ b)", "relative_intensity": 4, "raman_active": true, "kinetic_energy": "H 91%", "motion": "stretches C–H"}, {"frequency_cm-1": 3187, "symmetry": "A″ (∥ b)", "relative_intensity": 0, "raman_active": true, "kinetic_energy": "H 92%", "motion": "stretches C–H"}, {"frequency_cm-1": 3187, "symmetry": "A′ (⊥ b)", "relative_intensity": 5, "raman_active": true, "kinetic_energy": "H 92%", "motion": "stretches C–H"}, {"frequency_cm-1": 3229, "symmetry": "A″ (∥ b)", "relative_intensity": 4, "raman_active": true, "kinetic_energy": "H 91%", "motion": "stretches C–H"}, {"frequency_cm-1": 3244, "symmetry": "A′ (⊥ b)", "relative_intensity": 8, "raman_active": true, "kinetic_energy": "H 92%", "motion": "stretches C–H"}]}, "ground_state": {"method": "r²SCAN+rVV10", "program": "dft", "energy_above_hull_meV_per_atom": 268, "magnetic_order": "none"}, "notes_on_the_results": {"notes": ["The second strongest line, at 805 cm⁻¹, is 87% as strong as the strongest, so a small error could make them change places.", "The Born charges, as means over directions and each element's atoms, are 1.16 for Ag, 0.12 for C, 3.93 for P, −1.21 for O, −0.43 for N, 0.16 for H, 1.32 for S and −0.90 for F. A line's dipole needn't follow from the mean Born charges, since their principal values run from 0.79 to 1.45 for Ag, from −0.50 to 0.90 for C, from −2.05 to −0.74 for O, from −0.86 to −0.10 for N, from 0.75 to 2.30 for S and from −1.48 to −0.63 for F.", "The lowest vibration at Γ, at 9i cm⁻¹, is too near zero to tell whether the crystal would distort.", "The remaining notes are on the crystal's structure and ground state.", "Its volume ends 7% smaller than in the measured structure from which it began. The calculation leaves out thermal and zero-point expansion."]}, "run_times": {"this_property": ["r²SCAN+rVV10 finite-difference Γ-point phonons with their ground state (28 atoms, 81 k-points): 9.8 min on 16 vCPUs (AMD EPYC).", "r²SCAN DFPT permittivity and Born charges with their ground state (28 atoms, 81 k-points, further k-points of its own for the field's response): 48 s on 16 vCPUs (AMD EPYC).", "Together these used 2.8 vCPU-hours."]}}